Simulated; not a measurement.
{"formula": "HfPdSi", "space_group": "P2_1/m", "property": "orbital make-up of the electronic states", "method": {"name": "r²SCAN, with Löwdin's projections of the states", "program": "our DFT code", "known_error": "In our tests on 61 crystals, our DFT code and VASP agreed within 0.05 eV on a centre and 1 point on a share nine times in ten, but another choice of orbitals often changes a share by 10 to 60% of itself, and typically moves a centre by 0.1 eV, or by 0.3 for an early metal's d and 0.7 for a metal's p."}, "notes": ["Our DFT code projects the states on free atoms' orbitals, made orthogonal by Löwdin's method, and our own script averages over energy, so counts and shares are approximate.", "A shell's centre is the mean energy of the middle 80% of its filled states, over all its element's atoms, and its marks are the means around their 10% and 90% points. Its count includes its share of the bonds, so a formally empty shell has one too.", "Energies are from the Fermi level, and states are counted down to −12 eV, or −17 for Hf 5d and Si 3p. A shell may have gaps between its marks, so its centre is a mean and needn't be a level. Weight in a distant band can pull a mark far out, and the centre too.", "Densities of states are of both spins, and are converged to about 5%, except beside narrow peaks and in dips. Those at the Fermi level are averaged over about 0.1 eV, so beside a steep edge they take in its tail.", "The rest of the states lies in shells that aren't named, such as most elements' outer s, or in no orbital, as between the atoms. Most metals' empty p shells aren't projected on, so their neighbours' counts and shares take in part of that weight.", "These states are calculated without spin–orbit coupling, which would split Hf 5d."], "values": {"filled_shells": {"Hf 5d": {"electrons_per_atom": 3.1, "centre_eV": -2.93, "lower_mark_eV": -7.3, "upper_mark_eV": -0.8}, "Pd 4d": {"electrons_per_atom": 9.2, "centre_eV": -4.37, "lower_mark_eV": -6.1, "upper_mark_eV": -2.3}, "Si 3p": {"electrons_per_atom": 3.1, "centre_eV": -3.8, "lower_mark_eV": -6.4, "upper_mark_eV": -1.2}}, "states_at_the_fermi_level_per_eV_per_atom": 0.24, "mean_states_per_eV_per_atom_in_ranges_from_the_fermi_level": {"−1.5 to 0 eV": 0.42, "−0.3 to 0 eV": 0.22, "0 to 0.3 eV": 0.28, "0 to 1.5 eV": 0.48}, "shares_at_the_fermi_level_percent": {"Hf 5d": 60, "Pd 4d": 18, "Si 3p": 14, "the rest": 7}, "states_at_the_fermi_level_per_eV_per_atom_of_its_element": {"Hf 5d": 0.43, "Pd 4d": 0.13, "Si 3p": 0.1}}, "structure": {"cell": {"a": 6.573, "b": 3.899, "c": 11.268, "beta": 90.03}, "sites": [["Hf", "2e", 0.0232, 0.25, 0.2083], ["Hf", "2e", 0.5284, 0.25, 0.1208], ["Hf", "2e", 0.6552, 0.25, 0.4214], ["Pd", "2e", 0.0072, 0.25, 0.5912], ["Pd", "2e", 0.1447, 0.25, 0.9587], ["Pd", "2e", 0.6326, 0.25, 0.7056], ["Si", "2e", 0.2424, 0.25, 0.415], ["Si", "2e", 0.2678, 0.25, 0.7498], ["Si", "2e", 0.7572, 0.25, 0.916]], "relaxed_in": "r²SCAN", "starting_structure": "a calculated one from the Alexandria database"}, "ground_state": {"method": "r²SCAN", "program": "our DFT code", "energy_above_hull_meV_per_atom": 8, "magnetic_order": "none"}, "notes_on_the_results": {"notes": ["Within 1.5 eV of the Fermi level the density of states, per eV and atom and averaged over about 0.1 eV, is highest (0.74) at the lower end of that range. Within 1.5 eV of the Fermi level it is lowest (0.18) at −0.50 eV.", "The remaining notes are on the crystal's structure and ground state.", "The crystal lies 8 meV per atom above another structure of this formula, a measured one (COD 1522279) in space group Pnma."]}, "run_times": {"this_property": ["Our DFT code, r²SCAN single point with density of states (18 atoms, 216 k-points, 1,020-point k-mesh for the density of states): 1.9 min on 16 vCPUs (Intel Xeon)."]}}